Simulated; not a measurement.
{"formula": "Sn2SiS4", "space_group": "P2_1/m", "property": "electric field gradients and quadrupole couplings", "method": {"name": "r²SCAN+rVV10", "program": "dft", "known_error": "In our tests on 74 crystals, 83 quadrupole couplings of various elements lay typically 10% from the measured ones, and within 25% four times in five, though small ones can be far off."}, "notes": ["The gradients are for atoms at rest. Vzz is the tensor's principal value of largest size. A coupling is the size of eQVzz/h, for the isotope's tabulated quadrupole moment Q (Stone, IAEA, INDC(NDS)-0833, 2021). A site's number counts its element's sites in the structure's order.", "Spin–orbit coupling is left out, which can move the gradients at and beside Sn. In our tests it moved some heavy elements' by next to nothing, and Bi's in Bi₂Se₃ by over half.", "The remaining notes are on the crystal's structure and ground state.", "The gap in r²SCAN+rVV10 is typically 20 to 30% too narrow, by our tests."], "caution": "Some of these results are doubtful; see the notes after them.", "values": {"sites": {"Sn1": {"Vzz_1e21_V_per_m2": 20.9, "asymmetry": 0.92}, "Sn2": {"Vzz_1e21_V_per_m2": -3.92, "asymmetry": 0.34}, "Si": {"Vzz_1e21_V_per_m2": -0.66, "asymmetry": 0.47}, "S1": {"Vzz_1e21_V_per_m2": 6.0, "asymmetry": 0.53, "Vzz_axis": "towards a neighbouring Si", "isotope": "33S", "quadrupole_coupling_size_MHz": 10.1, "highest_NQR_line_MHz": 5.26}, "S2": {"Vzz_1e21_V_per_m2": -7.55, "asymmetry": 0.83, "Vzz_axis": "along b", "isotope": "33S", "quadrupole_coupling_size_MHz": 12.7, "highest_NQR_line_MHz": 7.03}, "S3": {"Vzz_1e21_V_per_m2": 5.06, "asymmetry": 0.29, "Vzz_axis": "at 16° to its shortest bond (to Si)", "isotope": "33S", "quadrupole_coupling_size_MHz": 8.48, "highest_NQR_line_MHz": 4.3}}}, "structure": {"cell": {"a": 6.469, "b": 6.467, "c": 8.482, "beta": 107.96}, "sites": [["Sn", "2e", 0.2197, 0.25, 0.4392], ["Sn", "2e", 0.2707, 0.25, 0.9376], ["Si", "2e", 0.6928, 0.25, 0.2803], ["S", "2e", 0.86, 0.25, 0.539], ["S", "2e", 0.9292, 0.25, 0.1537], ["S", "4f", 0.4761, 0.502, 0.2056]], "relaxed_in": "r²SCAN+rVV10", "starting_structure": "a calculated one from the Alexandria database"}, "ground_state": {"method": "r²SCAN+rVV10", "program": "dft", "energy_above_hull_meV_per_atom": 30, "magnetic_order": "none"}, "notes_on_the_results": {"notes": ["By Löwdin's projections, S1's p orbital along the axis of Vzz holds 1.40 electrons, and the two across it 1.61 each on average; S2's p orbital along the axis of Vzz holds 1.72 electrons, and the two across it 1.46 each on average; S3's p orbital along the axis of Vzz holds 1.40 electrons, and the two across it 1.59 each on average. These counts move charge from anions to cations, so they compare only between sites with like neighbours, and to about 0.03 electron. In our tests such counts followed large changes of a gradient, but not always those of about 10%.", "Where the asymmetry is near 1, Vzz's sign and axis say little.", "The remaining notes are on the crystal's structure and ground state.", "Another structure of this formula, one built by analogy with a form of Pb₂SiSe₄, in space group P2_1/c, lies 26 meV per atom below the crystal."]}, "run_times": {"this_property": ["r²SCAN+rVV10 single point with electric field gradients (14 atoms, 120 k-points): 9 s on 16 vCPUs (AMD EPYC).", "r²SCAN+rVV10 single point (14 atoms, 120 k-points): 12 s on 16 vCPUs (AMD EPYC).", "Together these used 5.6 vCPU-minutes."]}}